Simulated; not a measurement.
{"formula": "NaInSn2I6", "space_group": "R3", "property": "Mössbauer parameters", "of": {"nucleus": "119Sn"}, "method": {"name": "r²SCAN+rVV10", "program": "dft", "known_error": "In our tests its isomer shifts missed 27 measured ones by 0.12 mm/s on average, and its splittings were typically a quarter off, and too large for tin(II)."}, "notes": ["The parameters are for atoms at rest. Velocities are for the γ ray of 23.87 keV. The splitting has the sign of eQVzz, for the excited level's tabulated quadrupole moment Q of −132 mb (Stone, IAEA, INDC(NDS)-0833, 2021). A site's number counts its element's sites in the structure's order.", "The isomer shift is against CaSnO₃ or SnO₂, from the density at the nucleus by a straight line that is fitted to the measured shifts of 27 sites. How well it ranks similar crystals hasn't been tested.", "Spin–orbit coupling is left out, which can move the gradients at and beside In, Sn and I. In our tests it moved some heavy elements' by next to nothing, and Bi's in Bi₂Se₃ by over half.", "The remaining notes are on the crystal's structure and ground state.", "The gap of a halide in r²SCAN+rVV10 is typically 25 to 35% too narrow, by our tests.", "With spin–orbit coupling a gap in r²SCAN+rVV10 is usually too narrow, so it needn't be nearer the real one than the gap without."], "structure": {"cell": {"a": 8.06, "c": 22.04}, "sites": [["Na", "3a", 0, 0, 0], ["In", "3a", 0, 0, 0.4938], ["Sn", "3a", 0, 0, 0.1899], ["Sn", "3a", 0, 0, 0.685], ["I", "9b", 0.0151, 0.3336, 0.2652], ["I", "9b", 0.0508, 0.7095, 0.762]], "relaxed_in": "r²SCAN+rVV10", "starting_structure": "a calculated one from the Alexandria database"}, "values": {"sites": {"Sn1": {"isomer_shift_mm_per_s": 3.96, "quadrupole_splitting_mm_per_s": -0.02, "Vzz_1e21_V_per_m2": 0.26, "asymmetry": 0, "Vzz_axis": "along c"}, "Sn2": {"isomer_shift_mm_per_s": 3.94, "quadrupole_splitting_mm_per_s": -0.02, "Vzz_1e21_V_per_m2": 0.198, "asymmetry": 0, "Vzz_axis": "along c"}}, "mean_isomer_shift_mm_per_s": 3.95}, "ground_state": {"method": "r²SCAN+rVV10", "program": "dft", "energy_above_hull_meV_per_atom": 51, "magnetic_order": "none"}, "notes_on_the_results": {"notes": ["By Löwdin's projections, Sn1's valence shell holds 1.95 s and 1.67 p electrons, of which the p orbital along the axis of Vzz holds 0.56 electrons, and the two across it 0.55 each on average; Sn2's valence shell holds 1.94 s and 1.69 p electrons, of which the p orbital along the axis of Vzz holds 0.56 electrons, and the two across it 0.57 each on average. These counts move charge from anions to cations, so they compare only between sites with like neighbours, and to about 0.03 electron. In our tests an imbalance of under 0.2 electron followed the gradient poorly. In a few test crystals an s electron was worth about +3.6 mm/s of shift, and a p electron −0.4."]}, "run_times": {"this_property": ["r²SCAN+rVV10 single point with electric field gradients (10 atoms, 100 k-points): 49 s on 4 vCPUs (Intel Xeon).", "r²SCAN+rVV10 single point (10 atoms, 100 k-points): 71 s on 4 vCPUs (Intel Xeon).", "Together these used 8.0 vCPU-minutes."]}}